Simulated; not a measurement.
{"formula": "Ca2LaTaO6", "space_group": "R-3", "property": "elastic stiffness", "method": {"name": "r²SCAN, from the stresses under strains of about 1% with the atoms relaxed, at 0 K", "program": "dft", "known_error": "In our tests of r²SCAN on semiconductors and insulators without moments, the bulk modulus was typically 6% from the measured one (167 crystals), and the shear modulus 4%, mostly too high (57)."}, "notes": ["The constants are the independent ones, in Voigt's notation, with x along a and y in the plane of a and b.", "The first three moduli are a polycrystal's, as Hill's means of Reuss's and Voigt's bounds, and they give the sound speeds and the Debye temperature. The hydrostatic bulk modulus is a single crystal's, in the limit of zero pressure. The minimum conductivity is Cahill's estimate of what vibrations alone would carry in the same solid fully disordered, at high temperature, and isn't the crystal's.", "An elastically stable crystal can still have unstable vibrations.", "The values leave out spin–orbit coupling.", "The remaining notes are on the crystal's structure and ground state.", "In a wide-gap oxide of Ti, V, Nb, Ta, Mo or W, the gap in r²SCAN is typically 0 to 15% below the measured edge of absorption, by our tests."], "structure": {"cell": {"a": 5.926, "c": 14.256}, "sites": [["Ca", "6c", 0, 0, 0.2792], ["La", "3a", 0, 0, 0], ["Ta", "3b", 0, 0, 0.5], ["O", "18f", 0.0226, 0.2814, 0.584]], "relaxed_in": "r²SCAN", "starting_structure": "a calculated one from the Alexandria database"}, "values": {"bulk_modulus_GPa": 134, "shear_modulus_GPa": 64.0, "young_modulus_GPa": 166, "poisson_ratio": 0.29, "elastically_stable": true, "elastic_constants_GPa": {"C11": 250, "C12": 115, "C13": 74.5, "C33": 199, "C44": 59.3, "C14": -7.5, "C15": -13.6}, "density_g_per_cm3": 5.7, "hydrostatic_bulk_modulus_GPa": 132, "bulk_modulus_bounds_GPa": [132, 136], "shear_modulus_bounds_GPa": [61.9, 66.2], "universal_anisotropy_index": 0.38, "bulk_over_shear_modulus": 2.1, "young_moduli_along_x_y_z_GPa": [180, 180, 168], "linear_compressibilities_along_x_y_z_per_TPa": [2.02, 2.02, 3.52], "longitudinal_sound_speed_km_per_s": 6.21, "transverse_sound_speed_km_per_s": 3.35, "mean_sound_speed_km_per_s": 3.74, "debye_temperature_K": 457, "minimum_lattice_thermal_conductivity_W_per_m_K": 1.2}, "ground_state": {"method": "r²SCAN", "program": "dft", "energy_above_hull_meV_per_atom": 89, "magnetic_order": "none"}, "notes_on_the_results": {"notes": ["The remaining notes are on the crystal's structure and ground state.", "The crystal lies 89 meV per atom above another structure of this formula, one from the Materials Project in space group Pc."]}, "run_times": {"this_property": ["r²SCAN relaxation in a fixed cell for the elastic constants, 4 runs (10 atoms, 5×5×5 k-mesh, 4 steps): 6 to 17 s each on 16 vCPUs, summing to 50 s.", "r²SCAN relaxation in a fixed cell for the elastic constants (10 atoms, 5×5×5 k-mesh, 1 step): 10 s on 4 vCPUs (Intel Xeon).", "Together these used 14 vCPU-minutes."]}}